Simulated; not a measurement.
{"material": "amorphous Si₁₀Al₇Te₈₃ oxide", "nominal_atomic_percent": {"Al": 2.36, "O": 66.27, "Si": 3.37, "Te": 27.99}, "how_its_cells_were_made": "The learned potential PET-MAD-S 1.6 cooled 6 melts of about 99 atoms (starting temperature 2800 to 3100 K) at 62 to 67 K/ps, with its pressure corrected to DFT's, to 45% of their starting temperature, and then to 300 K in a few ps. VASP, in r²SCAN+rVV10 without spin, then relaxed each glass's atoms and volume at 0 K. Springs kept the hot anions from pairing. So fast a quench leaves more disorder than a real glass has, and the composition may really crystallise or unmix.", "cell": "Number 5 of 6. One cell's values scatter about the glass's.", "atoms_in_the_cell": {"Al": 2, "O": 67, "Si": 4, "Te": 28}, "structure": {"method": "A learned potential's quench, last relaxed in r²SCAN+rVV10 by our DFT code.", "cubic_cell_side_angstrom": 11.602, "positions_angstrom": {"Al": [[10.66, 8.47, 8.89], [0.73, 3.97, 5.94]], "O": [[4.66, 10.17, 8.08], [8.27, 0.3, 9.21], [2.83, 4.9, 0.83], [3.1, 7.23, 7.95], [1.33, 5.62, 5.83], [9.92, 0.73, 7.12], [10.24, 9.46, 7.54], [5.05, 9.82, 10.95], [5.7, 2.72, 4.3], [9.67, 7.06, 8.58], [1.89, 10.3, 7.84], [0.01, 3.78, 7.54], [8.79, 0.9, 2.31], [3.87, 7.69, 1.78], [11.12, 8.1, 1.29], [10.13, 5.64, 4.24], [6.95, 11.34, 6.96], [1.94, 0.92, 0.57], [9.91, 0.2, 11.3], [11.52, 11.52, 2.17], [6.37, 9.34, 2.07], [7.95, 5.52, 1.01], [6.83, 3.46, 2.21], [1.47, 8.84, 3.1], [7.21, 9.16, 8.71], [6.36, 3.92, 11.27], [6.61, 11.42, 4.01], [3.36, 7.3, 4.8], [8.81, 7.54, 3.05], [5.22, 1.89, 9.68], [6.84, 8.91, 4.76], [10.2, 6.01, 11.04], [7.7, 2.36, 7.34], [2.65, 7.12, 10.7], [10.24, 9.36, 10.34], [8.79, 4.51, 9.19], [2.57, 3.11, 8.3], [8.04, 6.62, 5.46], [8.61, 2.89, 0.32], [4.76, 0.68, 0.68], [5.25, 7.0, 9.64], [4.3, 9.58, 3.61], [5.48, 7.83, 6.69], [9.07, 10.49, 5.33], [4.11, 0.68, 3.79], [3.2, 0.2, 9.84], [4.01, 2.76, 2.05], [8.72, 7.96, 0.49], [10.31, 2.2, 9.53], [6.27, 4.49, 6.02], [9.97, 3.6, 2.48], [6.34, 4.1, 8.51], [4.39, 5.22, 3.27], [3.58, 4.91, 9.77], [1.63, 9.76, 0.62], [0.78, 1.1, 8.45], [1.42, 6.2, 3.12], [10.2, 8.14, 5.23], [3.49, 0.85, 6.73], [8.4, 3.65, 4.61], [7.13, 6.42, 7.86], [11.08, 3.34, 4.9], [2.19, 3.0, 5.58], [0.18, 10.22, 5.59], [0.74, 7.97, 9.04], [2.62, 10.56, 5.18], [7.7, 10.18, 11.4]], "Si": [[10.33, 9.63, 5.95], [9.29, 7.0, 4.49], [7.53, 3.98, 0.86], [9.93, 4.01, 4.03]], "Te": [[9.6, 9.95, 0.38], [4.71, 7.7, 3.43], [1.47, 11.49, 6.4], [3.54, 1.53, 11.18], [1.45, 7.2, 4.73], [3.6, 2.72, 6.81], [6.63, 4.38, 4.09], [10.18, 0.33, 9.18], [7.41, 8.07, 6.72], [7.84, 4.35, 7.22], [3.24, 10.0, 9.25], [8.65, 6.24, 9.93], [5.46, 1.58, 2.63], [1.45, 7.96, 1.45], [1.7, 11.18, 1.98], [6.86, 2.73, 9.79], [6.36, 8.84, 0.2], [8.33, 0.87, 6.15], [4.98, 6.33, 7.91], [2.91, 4.3, 2.63], [6.57, 10.88, 8.87], [7.73, 10.01, 3.5], [1.8, 6.43, 9.07], [9.72, 6.59, 1.36], [4.53, 10.86, 5.02], [0.59, 2.84, 9.04], [4.16, 5.95, 11.19], [9.98, 1.86, 1.33]]}}, "density": {"method": "The volume that VASP's r²SCAN+rVV10 gave after the learned potential's quench.", "known_error": "It was 4% from the measured density (root mean square) in 45 oxide glasses and dense films.", "g_per_cm3": 5.12}, "thermal_conductivity": {"method": "Calculated by the harmonic theory of Allen and Feldman, in r²SCAN+rVV10 without spin, by our plane-wave PAW DFT code. That relaxed the cell's atoms again at its volume, to 0.003 eV/Å, and found its force constants by perturbation theory, at 500 eV and Γ. They were interpolated to 4×4×4 wavevectors, with the long-ranged forces of the Born charges. A mode's diffusivity sums its couplings to the others by the heat flux, and we gave that sum's delta function a Gaussian's standard deviation of 0.96 meV, which is four spacings of the lower half of the modes. The modes have Bose–Einstein statistics, and the structure is frozen at every temperature. Anharmonicity, the long free paths of sound waves, any electrons' heat and a film's interfaces are left out.", "known_error": "It usually reads low, and it failed its check on films. For about 55 bulk oxide glasses at room temperature, it gave a median 0.8 of the measured value, and 0.65 to 1.1 for eight in ten. About a quarter of those were measured as diffusivities, which we multiplied by our own heat capacities. For 19 oxide and nitride films the median was 0.8 too, but that range was 0.5 to 1.6, and it predicted the changes between one laboratory's films no better than assuming none. In–Zn and In–Ga–Zn oxides read 0.45 to 0.75, and no oxide of Hf or Zr could be checked. Other temperatures are nearly unchecked, and the cold values can be much lower still, as Si₃N₄'s was at 100 K.", "cautions": ["Some of these results are doubtful; see the notes after them."], "at_300_k_w_per_m_k": 0.539, "along_x_y_and_z_at_300_k_w_per_m_k": [0.48, 0.57, 0.567], "by_temperature_w_per_m_k": {"100 K": 0.315, "150 K": 0.404, "200 K": 0.465, "250 K": 0.508, "300 K": 0.539, "400 K": 0.578, "500 K": 0.601, "600 K": 0.615}, "notes_on_the_results": {"cautions": ["In this cell, some interpolated modes away from Γ are imaginary, and are left out."]}}, "dielectric_response": {"method": "Perturbation theory in r²SCAN+rVV10 by our DFT code, on a shifted 2×2×2 mesh, with the ions' part from the harmonic modes at Γ. One soft mode can dominate that part in a cell.", "known_error": "These weren't themselves checked against measurements. In 356 oxide cells both constants were a median 2% above those of a method in VASP, whose static constant erred by about 25% against measured oxides. That one was 1.6 to 1.8 times too high for five of nine films with much La or Zr, and only 0.4 to 0.6 of the four highest measured constants, those of Nb₂O₅, SrTa₂O₆, LaLuO₃ and a bismuth borate.", "electronic_dielectric_constant": 4.16, "static_dielectric_constant": 30.0, "mean_born_charges_e": {"Al": 3.22, "O": -2.13, "Si": 3.78, "Te": 4.33}}, "run_times": ["r²SCAN+rVV10 relaxation, perturbation theory with a field and Allen–Feldman sums in our DFT code (101 atoms): 754 s on 16 vCPUs (AMD EPYC)."]}